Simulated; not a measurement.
{"formula": "Ti6IrC4", "space_group": "Cmcm", "property": "electric field gradients and quadrupole couplings", "method": {"name": "r²SCAN", "program": "dft", "known_error": "These runs use's own PAW data, which differ from the ground state's."}, "notes": ["The gradients are for atoms at rest. Vzz is the tensor's principal value of largest size. A coupling is the size of eQVzz/h, for the isotope's tabulated quadrupole moment Q (Stone, IAEA, INDC(NDS)-0833, 2021). A site's number counts its element's sites in the structure's order.", "Spin–orbit coupling is left out, which can move the gradients at and beside Ir. In our tests it moved some heavy elements' by next to nothing, and Bi's in Bi₂Se₃ by over half."], "structure": {"cell": {"a": 3.074, "b": 10.354, "c": 16.464}, "sites": [["Ti", "4a", 0, 0, 0], ["Ti", "4c", 0, 0.1515, 0.25], ["Ti", "8f", 0, 0.2761, 0.5776], ["Ti", "8f", 0, 0.4593, 0.1482], ["Ir", "4c", 0, 0.8391, 0.25], ["C", "8f", 0, 0.0917, 0.121], ["C", "8f", 0, 0.3613, 0.039]], "relaxed_in": "r²SCAN", "starting_structure": "a calculated one from the Alexandria database"}, "values": {"sites": {"Ti1": {"Vzz_1e21_V_per_m2": -1.06, "asymmetry": 0.76, "isotope": "49Ti", "quadrupole_coupling_size_MHz": 6.32, "highest_NQR_line_MHz": 1.27}, "Ti2": {"Vzz_1e21_V_per_m2": -4.02, "asymmetry": 0.02, "isotope": "49Ti", "quadrupole_coupling_size_MHz": 24.0, "highest_NQR_line_MHz": 5.15}, "Ti3": {"Vzz_1e21_V_per_m2": 3.03, "asymmetry": 0.05, "isotope": "49Ti", "quadrupole_coupling_size_MHz": 18.1, "highest_NQR_line_MHz": 3.88}, "Ti4": {"Vzz_1e21_V_per_m2": 1.51, "asymmetry": 0.21, "isotope": "49Ti", "quadrupole_coupling_size_MHz": 9.03, "highest_NQR_line_MHz": 1.93}, "Ir": {"Vzz_1e21_V_per_m2": -24.6, "asymmetry": 0.01, "Vzz_axis": "along c", "isotope": "191Ir", "quadrupole_coupling_size_MHz": 485, "highest_NQR_line_MHz": 242}, "C1": {"Vzz_1e21_V_per_m2": 0.54, "asymmetry": 0.43}, "C2": {"Vzz_1e21_V_per_m2": -0.7, "asymmetry": 0.15}}}, "ground_state": {"method": "r²SCAN", "program": "dft", "energy_above_hull_meV_per_atom": 36, "magnetic_order": "none"}, "notes_on_the_results": {"notes": ["By Löwdin's projections in the DFT code, Ir's d orbitals hold 7.99 electrons, and dxy + dx²−y² − (dxz + dyz)/2 − dz² is −0.11, with z along the axis of Vzz. These counts move charge from anions to cations, so they compare only between sites with like neighbours, and to about 0.03 electron. A positive imbalance makes Vzz more positive, but uneven p orbitals, which aren't counted, often outweigh it.", "The gradient at Ir is less sure than the known error says.", "At Ti1, Ti2, Ti3, Ti4, C1 and C2, a coarser mesh of k-points may change the gradient by up to a quarter, or by 0.04 × 10²¹ V/m² where it is small."]}, "run_times": {"this_property": ["r²SCAN single point with electric field gradients (22 atoms, 720 k-points): 3.5 min on 4 vCPUs (Intel Xeon).", "r²SCAN single point with electric field gradients on a coarser k-mesh as a check (22 atoms, 441 k-points): 2.9 min on 4 vCPUs (Intel Xeon).", "r²SCAN single point (22 atoms, 441 k-points): 16 s on 16 vCPUs (AMD EPYC).", "Together these used 30 vCPU-minutes."]}}